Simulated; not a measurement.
{"formula": "TmAgS2", "space_group": "I4_1md", "property": "Pockels effect", "method": {"name": "r²SCAN perturbation theory for χ⁽²⁾, the Raman tensors, the Born charges and the vibrations at Γ, in a clamped cell at 0 K and at low optical frequency", "program": "Our DFT code, with our own scripts for combining those by Veithen, Gonze and Ghosez's formula", "known_error": "The error of these figures isn't known, since our tests against measurement counted no such run."}, "notes": ["The remaining notes are on the crystal's structure and ground state.", "A real form can lie above another if it is made at high pressure or temperature. DFT can also misrank two forms, as r²SCAN puts rutile above anatase, and hcp Co above bcc.", "Tm is calculated as trivalent, with its 4f electrons held in the core, so their moment and levels are left out. Its PAW file is pslibrary's, regenerated with an added f projector that was set by agreement with VASP.", "Tm's empty 4f level may really lie below the conduction band, and narrow the gap.", "r²SCAN puts Cu's and Ag's filled d levels too high, so such a compound's gap is typically 0.6 to 1.1 eV too narrow, and can close."], "caution": "Some of these results are doubtful; see the notes after them.", "values": {"largest_r_pm_per_V": null, "largest_n3r_pm_per_V": null, "largest_n3r_over_the_permittivity_along_the_field_pm_per_V": null}, "structure": {"cell": {"a": 5.354, "c": 11.871}, "sites": [["Ag", "4a", 0, 0, 0], ["Tm", "4a", 0, 0, 0.4624], ["S", "4a", 0, 0, 0.233], ["S", "4a", 0, 0, 0.6876]], "relaxed_in": "r²SCAN", "starting_structure": "a calculated one from the Materials Project"}, "ground_state": {"method": "r²SCAN", "program": "our DFT code", "energy_above_hull_meV_per_atom": 18, "magnetic_order_without_4f_moments": "none"}, "notes_on_the_results": {"notes": ["This run failed a check, so its figures are only in these notes, as calculated, and aren't given as values. The program's own bound on the numerical error of its third-order response, in r²SCAN, stayed over a quarter of the largest entry on the meshes that were tried. The polar vibrations' springs are so weak, above all that of the one at 12 cm⁻¹, that an error of 0.06 eV/Å² in the force constants could change the result by more than a quarter. That vibration's kinetic energy is 87% Ag.", "The electrons' response keeps r²SCAN's own gap, which is about 1.6 eV on its k-mesh, though a mesh can miss the band edges. The cell is clamped, as above its acoustic resonances, so the part that a piezoelectric strain adds is left out.", "r in pm/V, with its electrons' and its ions' parts in brackets, and x, y and z along a, b and c: r₃₃ = −5.32 (−0.53, −4.79), r₅₁ = +4.62 (+0.13, +4.49), r₁₃ = +2.90 (+0.12, +2.77), and symmetry gives the rest.", "The largest coefficient for any polarisation of the light and direction of the field is 5.32 pm/V, for light polarised along c and a field along c. The clamped permittivity along that field is 18.5.", "Of that coefficient, taken as positive, the electrons give +0.53 pm/V and the ions +4.79. The ions' largest parts come from the vibrations at 46 cm⁻¹ (+3.60 pm/V, with its kinetic energy 68% on Ag and 24% on Tm) and 185 cm⁻¹ (+1.24 pm/V, with 74% on S and 26% on Tm).", "The electrons' refractive index n at low frequency is 2.662 for light polarised across c and 2.531 along it. A field E changes the refractive index n by −n³rE/2.", "The product n³r reaches 87.0 pm/V, for light polarised at θ = 24° from z, at any φ, and a field at θ = 41° and at the light's φ plus 180°. There n is 2.552 and r is 5.24 pm/V, of which the electrons give +0.38 pm/V and the ions +4.86. The ions' largest parts come from the vibrations at 46 cm⁻¹ (+2.00 pm/V, with its kinetic energy 68% on Ag and 24% on Tm) and 12 cm⁻¹ (+1.50 pm/V, with 87% on Ag). With the force constants stiffer by an assumed error of 0.06 eV/Å², the r in the largest n³r would be about 4.29 pm/V. With them as much softer, it could change far more.", "The ratio of n³r to the clamped permittivity along the field reaches 4.66 pm/V, for about the same light and field as r.", "The k-points, the basis and the real-space grids leave an error of up to about 41% of the largest entry of χ⁽²⁾ or of the Raman tensors. That is the program's own bound, whose part from the k-points was 2 to 25 times the true error in our tests.", "The remaining notes are on the crystal's structure and ground state.", "The crystal lies 18 meV per atom above another structure of this formula, one built by analogy in space group Pnma."]}, "run_times": {"this_property": ["Our DFT code, r²SCAN DFPT Raman tensors and χ⁽²⁾ with their ground state, 2 runs (8 atoms, 6×6×6 non-uniform k-mesh for the field's response in a reduced basis): 3.5 min (6×6×6 k-mesh) and 6.7 min (5×5×5 k-mesh) on 16 vCPUs.", "Our DFT code, r²SCAN DFPT Γ-point phonons, permittivity and Born charges with their ground state (8 atoms, 5×5×5 k-mesh, 6×6×6 k-mesh for the field's response in a reduced basis, 8×8×8 k-mesh for the sum of the electric susceptibility): 3.2 min on 16 vCPUs (Intel Xeon).", "Our DFT code, r²SCAN DFPT Γ-point phonons with their ground state (8 atoms, 392 k-points): 6.0 min on 16 vCPUs (Intel Xeon).", "Together these used 5.2 vCPU-hours."]}}